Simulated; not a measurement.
{"formula": "Sc3Ni2Al7", "space_group": "R-3m", "property": "plasma frequency and Fermi velocity", "method": {"name": "r²SCAN", "program": "The DFT code and BoltzTraP2 26.3.1", "known_error": "In our tests on 28 metals, its plasma frequencies missed the measured ones by 13% in the median and were mostly too high, most of all in the magnets Fe and FeSn, at 1.7 and 2.6 times the measured."}, "notes": ["BoltzTraP2 interpolated the bands from 826 irreducible k-points. The sums over the Fermi surface are at 300 K, without spin–orbit coupling. The plasma frequency is Drude's, unscreened. All electrons are taken to have one mean free path λ, which isn't calculated. Correlations that make electrons heavier are left out."], "structure": {"cell": {"a": 5.263, "c": 24.598}, "sites": [["Sc", "3a", 0, 0, 0], ["Sc", "6c", 0, 0, 0.1447], ["Ni", "6c", 0, 0, 0.3346], ["Al", "3b", 0, 0, 0.5], ["Al", "18h", 0.1644, 0.8356, 0.2565]], "relaxed_in": "r²SCAN", "starting_structure": "a calculated one from the Alexandria database"}, "values": {"plasma_frequency_eV": 4.1, "rms_fermi_velocity_1e5_m_per_s": 4.76, "resistivity_times_mean_free_path_1e-16_ohm_m2": 14.6, "lowest_plasma_frequency_eV": 2.94, "highest_plasma_frequency_eV": 4.57, "resistivity_times_mean_free_path_along_best_axis_1e-16_ohm_m2": 11.8, "resistivity_times_mean_free_path_along_worst_axis_1e-16_ohm_m2": 27.3}, "ground_state": {"method": "r²SCAN", "program": "dft", "energy_above_hull_meV_per_atom": 50, "magnetic_order": "none"}, "notes_on_the_results": {"notes": ["The plasma frequency is 4.57 eV in the ab plane and 2.94 along c, with a root mean square of 4.10. On their own k-mesh, these sums have 0.47 states per eV and atom at the Fermi level.", "The resistivity times λ is 11.8 × 10⁻¹⁶ Ω m² in the ab plane and 27.3 along c, with a harmonic mean of 14.6."]}, "run_times": {"this_property": ["r²SCAN single point with band energies (12 atoms, 256 k-points, bands at 48 k-points): 15 s on 4 vCPUs (AMD EPYC).", "r²SCAN single point with band energies, 6 runs (12 atoms, 256 k-points): from 9 s (bands at 132 k-points) to 23 s (bands at 826 k-points) on 16 vCPUs (AMD EPYC), summing to 80 s.", "BoltzTraP2, band interpolation and Boltzmann transport, 4 runs (12 atoms): from 3 s (5 bands, 48 irreducible k-points) to 6 s (5 bands, 826 irreducible k-points) on 4 vCPUs (Intel Xeon), summing to 17 s.", "Together these used 23 vCPU-minutes."]}}